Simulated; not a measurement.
{"material": "amorphous Al₇₃Ti₂₇ oxide", "family": "amorphous high-κ oxides", "design": {"base": "Al", "second": "Ti", "second_percent": 27, "third": null, "third_percent": 0, "fourth": null, "fourth_percent": 0, "nitrogen": 0}, "nominal_atomic_percent": {"Al": 27.7, "O": 62.05, "Ti": 10.25}, "method": "One cell of this glass, which learned potentials quenched from the melt and DFT then relaxed. One cell's values scatter about the glass's. Springs kept the hot anions from pairing. So fast a quench leaves more disorder than a real glass has, and the composition may really crystallise or unmix. VASP then calculated the cells in r²SCAN+rVV10 at one k-point, without spin. A cell counts as relaxed if no force is over 0.15 eV/Å. A learned potential proposes how the ions follow a strain or a field, and directions in which it slides are pinned. That can leave one cell's modulus a fifth too high. The moduli are Voigt's averages, an upper bound. Neighbours are counted within 1.32 times the cation's usual distance to its three nearest anions, and their means are over the cations. The mean bond length averages each kind of bond's median. The formation energy is from the elements' crystals and molecules, whose runs had their own cutoff and k-meshes, with no correction. The electrons' responses are plain r²SCAN's. The spectrum is of independent electrons on a finer mesh, with the empty bands raised by HSE06's shift. Tauc's line is fitted where α is 30,000 to 200,000 per cm, and no gap is given where it ends well below the cells' lowest transitions. The index is at 633 nm, from ε∞ in a finite field, with that spectrum's dispersion.", "check_against_measurements": {"summary": "Against measurements on dense films and bulk glasses of oxides and oxynitrides, this method's mean error, and its root-mean-square error in a change, were: density 1% low and 5% (45 cases); Young's modulus 18% low and 21% (29 cases); index 1% high and 3% (34 cases); dielectric constant κ 3% low and 37% (76 cases); Tauc gap 13% low and 23% (31 cases, and 1 with no value). Over amorphous materials of all sorts, they were 1% high and 2% for 50 bond lengths, and 1% high and 13% for 53 coordination numbers. No formation energy or thermal conductivity was compared.", "properties": {"density": {"bar": "met", "least_change_taken_as_resolved": "12%"}, "Young's modulus": {"bar": "missed, with an error in a change of 21% (23% among films), against a bar of 11% and 64% for predicting no change", "least_change_taken_as_resolved": "26%"}, "refractive index": {"bar": "missed, with an error in a change of 4.1% among films, against a bar of 3.5% and 19% for predicting no change", "least_change_taken_as_resolved": "7%"}, "dielectric constant κ": {"bar": "missed, with an error in a change of 37% (45% among films), against a bar of 15% and 90% for predicting no change", "least_change_taken_as_resolved": "57%"}, "Tauc gap": {"bar": "missed, with an error in a change of 23%, against a bar of 9% and 39% for predicting no change", "least_change_taken_as_resolved": "26%"}, "mean bond length": {"bar": "missed, with an error in a change of 2.7% among films, against a bar of 2% and 22% for predicting no change", "least_change_taken_as_resolved": "4%"}, "mean coordination number": {"bar": "missed, with an error in a change of 13% (15% among films), against a bar of 10% and 69% for predicting no change", "least_change_taken_as_resolved": "17%"}}}, "atoms_in_the_cell": {"Al": 28, "O": 62, "Ti": 10}, "density_g_per_cm3": 3.449, "youngs_modulus_gpa": 158.613, "mean_coordination": 4.895, "mean_bond_length_angstrom": 1.854, "formation_energy_ev_per_atom": -3.225, "static_dielectric_constant": 13.511, "refractive_index": 1.902, "tauc_gap_ev": 4.372, "bulk_modulus_gpa": 124.185, "shear_modulus_gpa": 61.615, "electronic_dielectric_constant": 3.5, "hse06_gap_between_levels_at_gamma_ev": 3.484, "failures": [], "structure_from_the_learned_potential": {"cubic_cell_side_angstrom": 10.238, "positions_angstrom": {"Al": [[6.15, 9.125, 5.14], [4.732, 7.431, 8.248], [6.623, 9.227, 8.76], [6.241, 2.043, 0.196], [6.396, 1.517, 6.99], [0.452, 5.679, 0.384], [2.929, 1.445, 6.394], [8.258, 4.092, 1.637], [7.559, 6.403, 7.096], [8.03, 4.192, 4.694], [0.503, 4.087, 6.843], [7.086, 9.597, 1.113], [3.099, 5.528, 9.173], [3.437, 10.216, 9.357], [1.703, 3.185, 4.563], [7.901, 6.829, 0.537], [5.153, 5.353, 0.847], [3.432, 5.103, 6.522], [4.699, 0.451, 2.672], [0.089, 6.934, 8.254], [4.897, 8.043, 2.603], [9.882, 9.622, 9.394], [1.374, 9.507, 7.006], [8.535, 9.137, 6.763], [1.894, 0.23, 1.827], [4.543, 2.802, 8.561], [0.992, 6.521, 5.302], [7.085, 1.492, 3.401]], "O": [[3.418, 6.541, 7.5], [7.0, 8.182, 0.026], [4.675, 6.272, 9.609], [9.849, 8.924, 0.758], [9.516, 3.697, 5.537], [8.918, 7.465, 7.256], [3.22, 1.406, 2.219], [9.919, 7.081, 4.159], [3.36, 2.497, 4.815], [10.169, 1.097, 9.287], [6.362, 7.535, 7.674], [2.443, 9.698, 0.415], [1.822, 4.183, 3.089], [0.321, 5.827, 6.873], [5.077, 3.636, 0.122], [1.131, 6.648, 1.717], [1.413, 5.973, 9.201], [6.978, 5.382, 0.948], [4.257, 1.539, 9.847], [8.047, 0.119, 2.373], [2.374, 0.038, 5.48], [1.336, 2.467, 6.438], [7.868, 2.984, 0.149], [8.449, 2.605, 2.691], [4.392, 6.526, 2.013], [2.455, 6.79, 4.06], [3.589, 9.184, 3.166], [2.52, 0.385, 7.879], [8.405, 7.449, 2.166], [5.859, 1.789, 2.016], [4.729, 9.105, 8.821], [9.988, 3.604, 8.448], [2.085, 2.755, 10.135], [4.725, 4.88, 5.4], [1.922, 4.735, 5.625], [1.582, 8.021, 6.037], [2.998, 4.88, 0.698], [0.743, 8.608, 8.448], [8.452, 1.044, 4.629], [8.166, 5.074, 3.19], [4.541, 8.524, 5.691], [7.874, 8.551, 5.201], [3.465, 4.103, 8.044], [4.391, 4.092, 2.619], [6.641, 10.032, 6.8], [6.629, 2.995, 4.567], [8.099, 2.145, 6.971], [10.009, 10.183, 6.481], [7.546, 5.751, 5.456], [4.601, 1.869, 6.965], [9.328, 6.496, 9.813], [8.381, 9.529, 8.492], [6.184, 7.767, 3.754], [0.749, 9.625, 2.979], [0.538, 1.47, 1.515], [5.78, 0.402, 4.157], [6.757, 0.419, 9.992], [0.529, 1.881, 4.164], [9.951, 4.211, 0.96], [5.447, 9.41, 1.683], [6.297, 2.491, 8.522], [7.517, 4.94, 8.059]], "Ti": [[0.316, 2.573, 10.133], [8.095, 3.373, 8.51], [9.636, 1.117, 2.883], [2.992, 8.647, 4.88], [10.235, 8.067, 2.287], [9.631, 1.658, 5.801], [4.824, 3.521, 4.296], [7.984, 6.982, 4.005], [3.504, 2.943, 1.05], [2.659, 5.66, 2.555]]}}, "structure_relaxed_by_dft": {"cubic_cell_side_angstrom": 10.233, "positions_angstrom": {"Al": [[6.142, 9.131, 5.136], [4.738, 7.421, 8.274], [6.62, 9.225, 8.761], [6.231, 2.046, 0.192], [6.388, 1.512, 6.999], [0.464, 5.668, 0.374], [2.931, 1.449, 6.395], [8.26, 4.09, 1.643], [7.558, 6.405, 7.098], [8.02, 4.207, 4.715], [0.508, 4.082, 6.847], [7.084, 9.595, 1.114], [3.1, 5.525, 9.161], [3.434, 10.208, 9.354], [1.727, 3.179, 4.542], [7.9, 6.825, 0.539], [5.156, 5.342, 0.875], [3.43, 5.106, 6.501], [4.698, 0.467, 2.669], [0.095, 6.93, 8.248], [4.875, 8.054, 2.599], [9.868, 9.606, 9.405], [1.371, 9.509, 7.006], [8.53, 9.131, 6.759], [1.913, 0.201, 1.849], [4.533, 2.803, 8.561], [0.985, 6.525, 5.298], [7.088, 1.493, 3.398]], "O": [[3.439, 6.536, 7.495], [6.996, 8.179, 0.036], [4.675, 6.253, 9.622], [9.854, 8.928, 0.782], [9.501, 3.695, 5.553], [8.926, 7.454, 7.234], [3.217, 1.422, 2.216], [9.906, 7.078, 4.161], [3.378, 2.488, 4.8], [10.114, 1.092, 9.306], [6.363, 7.533, 7.685], [2.449, 9.684, 0.422], [1.889, 4.138, 3.048], [0.344, 5.822, 6.871], [5.054, 3.639, 0.118], [1.117, 6.634, 1.717], [1.419, 5.979, 9.19], [6.977, 5.379, 0.963], [4.255, 1.534, 9.842], [8.039, 0.103, 2.387], [2.362, 0.048, 5.477], [1.345, 2.47, 6.431], [7.845, 2.996, 0.147], [8.452, 2.58, 2.654], [4.356, 6.547, 1.994], [2.43, 6.792, 4.042], [3.562, 9.207, 3.146], [2.515, 0.389, 7.881], [8.405, 7.44, 2.171], [5.862, 1.792, 2.013], [4.726, 9.1, 8.822], [9.989, 3.593, 8.45], [2.074, 2.738, 10.122], [4.715, 4.874, 5.363], [1.927, 4.726, 5.596], [1.583, 8.022, 6.036], [2.961, 4.875, 0.694], [0.74, 8.608, 8.446], [8.45, 1.046, 4.626], [8.166, 5.063, 3.199], [4.525, 8.531, 5.665], [7.866, 8.56, 5.19], [3.464, 4.103, 8.028], [4.456, 4.123, 2.573], [6.636, 10.023, 6.801], [6.639, 3.003, 4.553], [8.087, 2.136, 6.97], [10.002, 10.185, 6.48], [7.523, 5.76, 5.459], [4.598, 1.86, 6.967], [9.329, 6.493, 9.81], [8.379, 9.498, 8.49], [6.166, 7.759, 3.746], [0.772, 9.603, 3.009], [0.555, 1.445, 1.534], [5.774, 0.415, 4.156], [6.755, 0.423, 9.987], [0.524, 1.896, 4.164], [9.953, 4.205, 0.961], [5.447, 9.415, 1.688], [6.289, 2.5, 8.518], [7.532, 4.936, 8.049]], "Ti": [[0.308, 2.554, 10.154], [8.099, 3.364, 8.51], [9.629, 1.101, 2.889], [2.967, 8.662, 4.867], [0.002, 8.057, 2.312], [9.63, 1.662, 5.801], [4.831, 3.517, 4.256], [7.96, 6.987, 4.001], [3.484, 2.949, 1.049], [2.654, 5.674, 2.537]]}}, "run_times": ["melt and quench on the learned potential PET-MAD-S 1.6 (with VASP's single points, to correct its pressure), 6 runs (100 to 103 atoms): 5,813 to 6,898 s each on 4 vCPUs (AMD EPYC).", "r²SCAN+rVV10 relaxation in VASP, 6 runs (100 to 103 atoms): 342 to 729 s each on 16 vCPUs (AMD EPYC, Intel Xeon).", "r²SCAN response to a field in VASP, 4 runs (100 to 103 atoms): 576 to 1,327 s each on 16 vCPUs (AMD EPYC, Intel Xeon).", "r²SCAN+rVV10 force constants in VASP, 4 runs (100 to 103 atoms): 437 to 618 s each on 16 vCPUs (AMD EPYC, Intel Xeon).", "r²SCAN+rVV10 elastic constants in VASP, 6 runs (100 to 103 atoms): 636 to 1,525 s each on 16 vCPUs (AMD EPYC, Intel Xeon).", "HSE06 levels in VASP, 4 runs (100 to 103 atoms): 108 to 189 s each on 16 vCPUs (AMD EPYC, Intel Xeon).", "r²SCAN optical spectrum in VASP, 4 runs (100 to 103 atoms): 337 to 804 s each on 16 vCPUs (AMD EPYC)."]}